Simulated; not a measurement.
{"formula": "PtSe2", "space_group": "P-3m1", "property": "an insulator's gap by GW with its levels iterated, and r²SCAN's screening held", "method": {"name": "evGW₀, starting from the crystal as relaxed in r²SCAN", "program": "VASP 6.6.1; our DFT code", "as_run": ["evGW₀, by VASP on top of our DFT code's G₀W₀, on the structure that r²SCAN relaxed in our DFT code, without spin–orbit coupling or phonons. The levels in G are iterated, while the orbitals and the screening stay r²SCAN's."], "by_quantity": ["band gap, least direct gap: evGW₀"], "in_general": "The quasiparticle levels are put back into the Green's function until they reproduce themselves, while the orbitals and the screening stay r²SCAN's. That suits s and p semiconductors, and fails where r²SCAN's bands are poor. Spin–orbit coupling and phonons are left out. On nine simple solids it missed measured gaps, with phonons' effect removed, by 0.1 eV on average and 0.4 at worst. Those tests extrapolated the basis, where this calculation takes our DFT code's correction for it, and their errors needn't hold where compact d or f levels form a band edge. Our DFT code calculates the first step and VASP the further cycles. Our own scripts extrapolate the first step in k-points, apply our DFT code's correction for the incomplete basis, add the cycles' change, and interpolate onto denser bands."}, "notes": ["evGW₀, by VASP on top of our DFT code's G₀W₀, on the structure that r²SCAN relaxed in our DFT code, without spin–orbit coupling or phonons. The levels in G are iterated, while the orbitals and the screening stay r²SCAN's."], "caution": "Some of these results are doubtful; see the notes after them.", "structure": {"cell": {"a": 3.717, "c": 5.831}, "sites": [["Pt", "1a", 0, 0, 0], ["Se", "2d", "1/3", "2/3", 0.2249]], "relaxed_in": "r²SCAN", "starting_structure": "a measured one from the Crystallography Open Database"}, "values": {"band_gap_by_evGW₀_in_eV": 0.87, "least_direct_gap_by_evGW₀_in_eV": 1.27}, "notes_on_the_results": {"notes": ["Band gap by evGW₀: 0.87 eV, indirect, from a point near k = (0.01, 0.09, 0.01) to a point near k = (0, 0.27, 0.32). The least direct gap is 1.27 eV, at a point near k = (0, 0.25, 0.27). Here k is in the reciprocal axes of the conventional cell.", "Between the two edge states r²SCAN gives a gap of 0.56 eV, one step of GW from it gives 0.82 and evGW₀ gives 0.87.", "One step keeps only the share Z of the correction, 0.74 at the top and 0.76 at the bottom.", "Convergence: the first step is our DFT code's, extrapolated in its k-mesh, and with that program's own correction for its incomplete basis, which VASP's cycles lack. What the cycles add to it is VASP's, on 36 k-points with the screening cut off at 100 eV. The numerical error is about ±0.27 eV, its largest part from the first step. That error's share from the basis isn't measured for this crystal, but is taken as 40% of G₀W₀'s correction for it, and at least 0.25 eV, with more for the cycles.", "The compact d levels of Pt converge very slowly with the basis in GW, so where they form a band edge, the gap rests on our DFT code's correction for that basis, and may be off by a few tenths of an eV. But its accuracy isn't established for Pt, where the error may be larger. Spin–orbit coupling on Pt can narrow the gap by tenths of an eV or more where its p or d states form a band edge, above all a degenerate one."], "on_the_method": {"caveats": ["The compact d levels of Pt converge very slowly with the basis in GW, so where they form a band edge, the gap rests on our DFT code's correction for that basis, and may be off by a few tenths of an eV. But its accuracy isn't established for Pt, where the error may be larger.", "The numerical error is about ±0.27 eV, its largest part from the first step. That error's share from the basis isn't measured for this crystal, but is taken as 40% of G₀W₀'s correction for it, and at least 0.25 eV, with more for the cycles."], "uncertainty_of_the_calculation": {"band gap": "0.27 eV"}}}, "run_times": {"this_calculation": ["Our DFT code, G₀W₀@r²SCAN quasiparticle energies with their ground state (3 atoms, 108 k-points, 183 bands, 100 eV screening cutoff): 62 s on 4 vCPUs (AMD EPYC).", "Our DFT code, G₀W₀@r²SCAN quasiparticle energies with their ground state (3 atoms, 243 k-points, 183 bands, 100 eV screening cutoff): 3.2 min on 16 vCPUs (Intel Xeon).", "Our DFT code, G₀W₀@r²SCAN quasiparticle energies without the basis correction, with their ground state (3 atoms, 243 k-points, 183 bands, 100 eV screening cutoff): 53 s on 4 vCPUs (Intel Xeon).", "Our DFT code, G₀W₀@r²SCAN quasiparticle energies with the basis correction, with their ground state (3 atoms, 243 k-points, 131 bands, 100 eV screening cutoff): 55 s on 4 vCPUs (Intel Xeon).", "Our DFT code, r²SCAN single point with band energies, 2 runs (3 atoms, 450 k-points): 2 s (bands at 3 k-points) and 3 s (bands at 42 k-points) on 4 vCPUs (AMD EPYC)."]}}